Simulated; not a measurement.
{"series": "Y in place of the oxide's cation at the interface, for amorphous HfO₂ between electrodes, by the electrode", "what_changes": "the electrode", "about": "These values are gathered from the members' own records, and the series may have further members that aren't given here. A pair of members is compared in the methods that have both. The methods disagree on it if two put it in opposite orders, each by more than any stated margin, and it's otherwise too close to tell if one is within that margin. Signs are counted likewise. A percentage is null where the mean size is within the margin. Agreement between methods doesn't show that they're right.", "quantities": [{"quantity": "the formation energy at the electrode's Fermi level, with atoms from their elements, in eV", "methods_and_checks": ["Plane-wave PAW DFT, with waves that fade out about a cutoff of 510 eV and end at 561, a shifted 2×2×1 k-mesh and 0.2 eV of Gaussian smearing, extrapolated to none. The meta-GGA r²SCAN relaxed all the atoms, and so did the screened hybrid HSE06 for a defect that was put over 3.5 Å into the oxide. The other values, with the meta-GGA LAK's and the GGA PBEsol's, are single points on r²SCAN's structures. Each functional's last run had a search for lower electronic states, and a free spin unless a note says otherwise. A hybrid gives the oxide the widest gap of these, and is the least suited to the metal. Against 10 measured barriers for electrons, in stacks with stoichiometric interfaces, HSE06 was 1.34 eV off on average (42% of their size), mostly too low. That failed our check, as it did no better between like cases than predicting no change. Against 8 measured barriers for electrons, in stacks with oxidised interfaces, HSE06 was 0.80 eV off on average (25% of their size), mostly too low. That failed our check, as it did no better between like cases than predicting no change. A defect's shift of the barrier had the measured sign in 9 of 9 cases in HSE06, as a median over sites, though 7 of those medians were under 0.1 eV. No formation energy or size of a shift was checked. The members also differ in their sites' own bonding. Each stack has its own density, of 6 to 11 × 10¹³ defects per cm², and no energy is corrected to a lone defect."], "members": [{"member": "Ru(0001), 2.7 Å from the electrode's outer plane at interface 1, where Hf108 had five O and three Ru", "note": "With a free spin HSE06 makes a false magnet of this electrode (0.26 μB on its average atom), so its values here have no spin. In LAK the spins of far atoms differ from the clean stack's, which adds noise to that energy. ", "HSE06": -0.29, "LAK": -0.14, "r²SCAN": -0.31, "PBEsol": -0.39}, {"member": "TiN(001) with 5.2 more O per nm², 2.8 Å from the electrode's outer plane at interface 1, where Hf191 had seven O and one N", "note": "In r²SCAN this glass's bands lie about 0.3 eV higher in its middle than near its faces, which a charged defect feels, and which the given edges average out. ", "HSE06": -0.08, "LAK": -0.09, "r²SCAN": -0.1, "PBEsol": -0.04}, {"member": "TiN(001), 2.4 Å from the electrode's outer plane at interface 1, where Hf229 had five O and one N", "note": "The barrier's shift is this form's, and not the defect's in general. In r²SCAN another form, in which no atom has left its site, is 0.11 eV higher, and at this cell's density shifts it by +0.07 eV instead of +0.32. ", "HSE06": -0.71, "LAK": -0.73, "r²SCAN": -0.75, "PBEsol": -0.66}], "agreement": {"margin": 0.05, "all methods": {"on_each_member's_sign": {"agree": 2, "disagree": 0, "too_close_to_tell": 1}, "on_each_pair's_order": {"agree": 2, "disagree": 0, "too_close_to_tell": 1}}, "LAK against HSE06": {"on_each_member's_sign": {"agree": 3, "disagree": 0}, "on_each_pair's_order": {"agree": 2, "disagree": 0, "too_close_to_tell": 1}, "mean_difference": 0.04, "mean_absolute_difference_as_percent_of_the_mean_size": 16.7, "mean_absolute_difference_in_changes_between_members_as_percent_of_their_mean_size": 27.0}, "r²SCAN against HSE06": {"on_each_member's_sign": {"agree": 3, "disagree": 0}, "on_each_pair's_order": {"agree": 3, "disagree": 0}, "mean_difference": -0.0267, "mean_absolute_difference_as_percent_of_the_mean_size": 7.4, "mean_absolute_difference_in_changes_between_members_as_percent_of_their_mean_size": 3.2}, "PBEsol against HSE06": {"on_each_member's_sign": {"agree": 2, "disagree": 0, "too_close_to_tell": 1}, "on_each_pair's_order": {"agree": 3, "disagree": 0}, "mean_difference": -0.00333, "mean_absolute_difference_as_percent_of_the_mean_size": 17.6, "mean_absolute_difference_in_changes_between_members_as_percent_of_their_mean_size": 23.8}}}, {"quantity": "the shift of the electron barrier at the nearer interface, scaled in proportion to 10¹⁴ defects per cm², in eV", "methods_and_checks": ["Plane-wave PAW DFT, with waves that fade out about a cutoff of 510 eV and end at 561, a shifted 2×2×1 k-mesh and 0.2 eV of Gaussian smearing, extrapolated to none. The meta-GGA r²SCAN relaxed all the atoms, and so did the screened hybrid HSE06 for a defect that was put over 3.5 Å into the oxide. The other values, with the meta-GGA LAK's and the GGA PBEsol's, are single points on r²SCAN's structures. Each functional's last run had a search for lower electronic states, and a free spin unless a note says otherwise. A hybrid gives the oxide the widest gap of these, and is the least suited to the metal. Against 10 measured barriers for electrons, in stacks with stoichiometric interfaces, HSE06 was 1.34 eV off on average (42% of their size), mostly too low. That failed our check, as it did no better between like cases than predicting no change. Against 8 measured barriers for electrons, in stacks with oxidised interfaces, HSE06 was 0.80 eV off on average (25% of their size), mostly too low. That failed our check, as it did no better between like cases than predicting no change. A defect's shift of the barrier had the measured sign in 9 of 9 cases in HSE06, as a median over sites, though 7 of those medians were under 0.1 eV. No formation energy or size of a shift was checked. The members also differ in their sites' own bonding. Each stack has its own density, of 6 to 11 × 10¹³ defects per cm², and no energy is corrected to a lone defect."], "members": [{"member": "Ru(0001), 2.7 Å from the electrode's outer plane at interface 1, where Hf108 had five O and three Ru", "note": "With a free spin HSE06 makes a false magnet of this electrode (0.26 μB on its average atom), so its values here have no spin. In LAK the spins of far atoms differ from the clean stack's, which adds noise to that energy. ", "HSE06": 0.27, "LAK": 0.24, "r²SCAN": 0.24, "PBEsol": 0.22}, {"member": "TiN(001) with 5.2 more O per nm², 2.8 Å from the electrode's outer plane at interface 1, where Hf191 had seven O and one N", "note": "In r²SCAN this glass's bands lie about 0.3 eV higher in its middle than near its faces, which a charged defect feels, and which the given edges average out. ", "HSE06": 0.15, "LAK": 0.14, "r²SCAN": 0.14, "PBEsol": 0.12}, {"member": "TiN(001), 2.4 Å from the electrode's outer plane at interface 1, where Hf229 had five O and one N", "note": "The barrier's shift is this form's, and not the defect's in general. In r²SCAN another form, in which no atom has left its site, is 0.11 eV higher, and at this cell's density shifts it by +0.07 eV instead of +0.32. ", "HSE06": 0.4, "LAK": 0.4, "r²SCAN": 0.37, "PBEsol": 0.35}], "agreement": {"margin": 0.02, "all methods": {"on_each_member's_sign": {"agree": 3, "disagree": 0}, "on_each_pair's_order": {"agree": 3, "disagree": 0}}, "LAK against HSE06": {"on_each_member's_sign": {"agree": 3, "disagree": 0}, "on_each_pair's_order": {"agree": 3, "disagree": 0}, "mean_difference": -0.0133, "mean_absolute_difference_as_percent_of_the_mean_size": 4.9, "mean_absolute_difference_in_changes_between_members_as_percent_of_their_mean_size": 12.0}, "r²SCAN against HSE06": {"on_each_member's_sign": {"agree": 3, "disagree": 0}, "on_each_pair's_order": {"agree": 3, "disagree": 0}, "mean_difference": -0.0233, "mean_absolute_difference_as_percent_of_the_mean_size": 8.5, "mean_absolute_difference_in_changes_between_members_as_percent_of_their_mean_size": 8.0}, "PBEsol against HSE06": {"on_each_member's_sign": {"agree": 3, "disagree": 0}, "on_each_pair's_order": {"agree": 3, "disagree": 0}, "mean_difference": -0.0433, "mean_absolute_difference_as_percent_of_the_mean_size": 15.9, "mean_absolute_difference_in_changes_between_members_as_percent_of_their_mean_size": 8.0}}}]}